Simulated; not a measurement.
{"formula": "La3Ni2Rh2Ge4", "space_group": "Immm", "property": "plasma frequency and Fermi velocity", "method": {"name": "r²SCAN", "program": "The DFT code and BoltzTraP2 26.3.1", "known_error": "In our tests on 28 metals, its plasma frequencies missed the measured ones by 13% in the median and were mostly too high, most of all in the magnets Fe and FeSn, at 1.7 and 2.6 times the measured."}, "notes": ["BoltzTraP2 interpolated the bands from 1149 irreducible k-points. The sums over the Fermi surface are at 300 K, without spin–orbit coupling. The plasma frequency is Drude's, unscreened. All electrons are taken to have one mean free path λ, which isn't calculated. Correlations that make electrons heavier are left out."], "values": {"plasma_frequency_eV": 3.47, "rms_fermi_velocity_1e5_m_per_s": 3.82, "resistivity_times_mean_free_path_1e-16_ohm_m2": 16.4, "lowest_plasma_frequency_eV": 2.23, "highest_plasma_frequency_eV": 4.0, "resistivity_times_mean_free_path_along_best_axis_1e-16_ohm_m2": 12.5, "resistivity_times_mean_free_path_along_worst_axis_1e-16_ohm_m2": 38.9}, "structure": {"cell": {"a": 4.191, "b": 4.229, "c": 24.752}, "sites": [["La", "2a", 0, 0, 0], ["La", "4j", 0.5, 0, 0.351], ["Ni", "4i", 0, 0, 0.2493], ["Rh", "4j", 0.5, 0, 0.1025], ["Ge", "4i", 0, 0, 0.4493], ["Ge", "4j", 0.5, 0, 0.204]], "relaxed_in": "r²SCAN", "starting_structure": "a calculated one, made by putting other elements into a structure from the Materials Project or the Crystallography Open Database and relaxing it with the learned potential PET-OMat"}, "ground_state": {"method": "r²SCAN", "program": "dft", "energy_above_hull_meV_per_atom": 28, "magnetic_order": "none"}, "notes_on_the_results": {"notes": ["The plasma frequency is 4.00 eV along b, 3.89 along a and 2.23 along c, with a root mean square of 3.47. On their own k-mesh, these sums have 0.63 states per eV and atom at the Fermi level.", "The resistivity times λ is 12.5 × 10⁻¹⁶ Ω m² along b, 12.9 along a and 38.9 along c, with a harmonic mean of 16.4."]}, "run_times": {"this_property": ["r²SCAN single point with band energies, 7 runs (11 atoms, 200 k-points): from 11 s (bands at 75 k-points) to 47 s (bands at 1,149 k-points) on 16 vCPUs (AMD EPYC), summing to 2.9 min.", "BoltzTraP2, band interpolation and Boltzmann transport, 4 runs (11 atoms, 9 bands): from 4 s (75 irreducible k-points) to 10 s (1,149 irreducible k-points) on 4 vCPUs (AMD EPYC), summing to 22 s.", "Together these used 48 vCPU-minutes."]}}